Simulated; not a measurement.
{"formula": "La3Ni13B2", "space_group": "P6/mmm", "property": "surface energy and work function", "of": {"face": "(0 0 0 1)", "terminations": ["2 Ni, with La at 0.09 Å beneath it as cut", "3 Ni, with LaB2 at 1.43 Å beneath it as cut"]}, "method": {"name": "r²SCAN on a slab", "program": "dft", "known_error": "In our r²SCAN tests on four faces of Fe and Ni, work functions were 0.25 to 1.0 eV too low, and Fe's mean surface energy matched measurement; other magnets' are untested."}, "notes": ["The slab was started in the crystal's magnetic order, and no other was tried at the face.", "The surface stress is rough: in our test on one face of a metal, it went from 0.8 to 1.9 N/m with the mesh and the thickness.", "The moments are sizes, for each element's outermost atoms, however deep those lie. Each is within a sphere whose radius is about 0.4 of its atom's shortest bond, so a change in that bond at the face changes the value by that alone.", "The cut breaks 27.3 La–Ni (3.30 Å), 27.3 Ni–Ni (2.50 Å) and 4.5 La–La (3.56 Å) bonds per nm², for the two new faces together.", "The slab's two sides differ, so its energy and stress are their means, and any pair of numbers is in the order of the terminations.", "The slab is bare and stoichiometric. A learned potential (PET-OMat) chose its cut and starting positions, from which r²SCAN relaxed it, with its middle held. A reconstruction may have been missed, and no other thickness was tried."], "caution": "The crystal's structure or ground state is in some doubt; see the notes after the results.", "structure": {"cell": {"a": 5.039, "c": 10.859}, "sites": [["La", "1a", 0, 0, 0], ["La", "2e", 0, 0, 0.3277], ["Ni", "3g", 0.5, 0, 0.5], ["Ni", "4h", "1/3", "2/3", 0.3192], ["Ni", "6i", 0.5, 0, 0.1319], ["B", "2c", "1/3", "2/3", 0]], "relaxed_in": "r²SCAN", "starting_structure": "a calculated one from the Materials Project", "slab": {"atoms": 36, "thickness_A": 21.7, "surface_cell": {"a": 5.04, "b": 5.04, "gamma": 120.0}}}, "values": {"mean_surface_energy_J_per_m2": 1.72, "work_function_eV": [3.4, 4.88], "mean_tensile_surface_stress_averaged_over_directions_N_per_m": 1.2, "outer_atoms_move_out_from_slab_middle_A": [{"Ni": -0.1}, {"Ni": -0.08}], "moment_within_spheres_of_topmost_atoms_μB": [{"Ni": 0.31}, {"Ni": 0.06}], "their_moment_within_spheres_in_the_crystal_μB": [{"Ni": 0.28}, {"Ni": 0.1}]}, "ground_state": {"method": "r²SCAN", "program": "dft", "energy_above_hull_meV_per_atom": 5, "magnetic_order": "antiferromagnetic", "kind_of_order_is_decided_in_this_method": false}, "notes_on_the_results": {"notes": ["The remaining notes are on the crystal's structure and ground state.", "The magnetic order is undecided, since the lowest states are too close to rank with confidence. DFT often gives a metal weak moments that the real one lacks, so this one's may not be real."]}, "run_times": {"this_property": ["The learned potential PET-OMat, first guess at the structure, which DFT may not use (36 atoms): 11 s on 4 vCPUs (AMD EPYC).", "The learned potential PET-OMat, screening and relaxations of candidate slabs (at most 96 atoms, 1 face): 2.6 min on 16 vCPUs (AMD EPYC).", "r²SCAN relaxation in a fixed cell (36 atoms, 64 k-points, spin-polarised, cell with vacuum, 4 steps): 4.1 min on 4 vCPUs (Intel Xeon Platinum 8488C).", "r²SCAN single point, 2 runs (36 atoms, spin-polarised): 3.8 min (121 k-points, cell with vacuum) and 5.1 min (363 k-points) on 4 vCPUs.", "Together these used 95 vCPU-minutes."]}}